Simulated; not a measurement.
{"formula": "La6SnO12", "space_group": "P-1", "property": "surface energy and work function", "of": {"face": "(0 1 -2)", "termination": "O, with 2 O at 0.23 Å and O at 0.42 Å beneath it as cut"}, "method": {"name": "r²SCAN on a slab", "program": "dft"}, "notes": ["The cut breaks 10.5 La–O (2.36 to 2.61 Å) and 2.1 Sn–O (2.09 Å) bonds per nm², for the two new faces together.", "The slab is bare and stoichiometric. A learned potential (PET-OMat) chose its cut and starting positions, from which r²SCAN relaxed it.", "The values leave out spin–orbit coupling.", "The remaining notes are on the crystal's structure and ground state.", "r²SCAN can give a metal moments that are too large, or that the real one lacks, and can choose the wrong order."], "caution": "Some of these results are doubtful; see the notes after them.", "values": {"surface_energy_J_per_m2": null, "work_function_eV": null}, "structure": {"cell": {"a": 6.768, "b": 6.866, "c": 6.971, "alpha": 98.91, "beta": 101.46, "gamma": 96.77}, "sites": [["La", "2i", 0.1483, 0.6084, 0.2817], ["La", "2i", 0.2963, 0.1352, 0.5986], ["La", "2i", 0.3901, 0.7045, 0.8585], ["Sn", "1a", 0, 0, 0], ["O", "2i", 0.0449, 0.7013, 0.9376], ["O", "2i", 0.0606, 0.9586, 0.2959], ["O", "2i", 0.154, 0.4407, 0.5753], ["O", "2i", 0.2965, 0.0647, 0.9554], ["O", "2i", 0.4119, 0.8224, 0.5612], ["O", "2i", 0.4566, 0.5986, 0.1808]], "relaxed_in": "r²SCAN", "starting_structure": "a calculated one from the Alexandria database", "slab": {"atoms": 152, "thickness_A": 13.0, "surface_cell": {"a": 13.54, "b": 14.4, "gamma": 78.0}}}, "ground_state": {"method": "r²SCAN", "program": "dft", "energy_above_hull_meV_per_atom": 102, "magnetic_order": "antiferromagnetic"}, "notes_on_the_results": {"notes": ["More than 3.5 Å below the face, neighbouring atoms move 0.5 Å against each other as the slab relaxes, so it may no longer be a piece of this crystal. So its figures are unreliable, and none is given as a value.", "The remaining notes are on the crystal's structure and ground state.", "The crystal's relaxation began in space group R-3 with 19 atoms in the primitive cell, and didn't keep that symmetry.", "Against the structure on which the magnetic orders were first compared, the lowest one's relaxation strains the crystal by up to 3.3% and shifts atoms by up to 0.17 Å.", "The ground state's Fermi level lies about 0.2 eV below a gap of about 0.6 eV, with 2 holes between them for every 38 atoms. The crystal's carriers and moments are those of holes in its anions' p bands. A functional without exact exchange spreads such holes too far, and so can a hybrid on the same symmetric structure. A real crystal would probably trap them, on single anions or in bonds between two, and not be a magnetic metal."], "on_the_method": {"known_error": "None applies, since it gives no value."}}, "run_times": {"this_property": ["The learned potential PET-OMat, first guess at the structure, which DFT may not use (38 atoms): 8 s on 4 vCPUs (Intel Xeon).", "The learned potential PET-OMat, screening and relaxations of candidate slabs, 6 runs: from 11 s (at most 96 atoms) to 9.9 min (at most 175 atoms, 12 faces) on 16 vCPUs (AMD EPYC), summing to 20 min.", "r²SCAN relaxation in a fixed cell (152 atoms, 9 k-points, spin-polarised, cell with vacuum, 14 steps): 14 min on 16 vCPUs (AMD EPYC).", "r²SCAN relaxation in a fixed cell (152 atoms, 12 k-points, spin-polarised, cell with vacuum, 8 steps): 19 s on one H100 GPU.", "r²SCAN relaxation in a fixed cell (152 atoms, 12 k-points, spin-polarised, cell with vacuum, 15 steps): 30 min on 32 vCPUs (AMD EPYC).", "r²SCAN single point, 5 runs (spin-polarised): from 1.9 min (38 atoms, 320 k-points) to 12 min (152 atoms, 16 k-points, cell with vacuum) on 16 vCPUs (AMD EPYC), summing to 28 min.", "r²SCAN single point (152 atoms, 24 k-points, spin-polarised, cell with vacuum): 20 s on one H100 GPU.", "r²SCAN single point with band energies (152 atoms, 24 k-points, bands at 14 k-points, spin-polarised, cell with vacuum): 14 min on 16 vCPUs (AMD EPYC).", "Together these used 36 vCPU-hours and 39 s of an H100.", "These runs were for 3 cuts of its faces together."]}}